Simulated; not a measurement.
{"formula": "Mn2Fe", "space_group": "I4/mmm", "property": "orbital make-up of the electronic states", "method": {"name": "r²SCAN, with Löwdin's projections of the states", "program": "our DFT code", "known_error": "In our tests on 61 crystals, our DFT code and VASP agreed within 0.05 eV on a centre and 1 point on a share nine times in ten, but another choice of orbitals often changes a share by 10 to 60% of itself, and typically moves a centre by 0.1 eV, or by 0.3 for an early metal's d and 0.7 for a metal's p."}, "notes": ["Our DFT code projects the states on free atoms' orbitals, made orthogonal by Löwdin's method, and our own script averages over energy, so counts and shares are approximate.", "A shell's centre is the mean energy of the middle 80% of its filled states, over all its element's atoms, and its marks are the means around their 10% and 90% points. Its count includes its share of the bonds, so a formally empty shell has one too.", "Energies are from the Fermi level, and states are counted down to −12 eV. A shell may have gaps between its marks, so its centre is a mean and needn't be a level. Weight in a distant band can pull a mark far out, and the centre too.", "Densities of states are of both spins, and are converged to about 5%, except beside narrow peaks and in dips. Those at the Fermi level are averaged over about 0.1 eV, so beside a steep edge they take in its tail.", "The rest of the states lies in shells that aren't named, such as most elements' outer s, or in no orbital, as between the atoms. Most metals' empty p shells aren't projected on, so their neighbours' counts and shares take in part of that weight.", "The remaining notes are on the crystal's structure and ground state.", "r²SCAN puts the magnetic metals Cr, Fe and Co too low in energy beside many of their compounds, so one that has been made can seem unstable, most of all where that element is among its competing phases.", "r²SCAN can give a metal moments that are too large, or that the real one lacks, and can choose the wrong order.", "r²SCAN's large moments on Mn made several metals' volumes over 5% too large in our tests."], "structure": {"cell": {"a": 2.666, "c": 11.543}, "sites": [["Mn", "4e", 0, 0, 0.3366], ["Fe", "2a", 0, 0, 0]], "relaxed_in": "r²SCAN", "starting_structure": "a calculated one from the Alexandria database"}, "values": {"filled_shells": {"Mn 3d": {"electrons_per_atom": 5.7, "centre_eV": -2.57, "lower_mark_eV": -4.3, "upper_mark_eV": -0.9}, "Fe 3d": {"electrons_per_atom": 6.7, "centre_eV": -2.55, "lower_mark_eV": -4.5, "upper_mark_eV": -0.8}}, "states_at_the_fermi_level_per_eV_per_atom": 0.93, "mean_states_per_eV_per_atom_in_ranges_from_the_fermi_level": {"−1.5 to 0 eV": 1.1, "−0.3 to 0 eV": 0.91, "0 to 0.3 eV": 0.73, "0 to 1.5 eV": 0.83}, "shares_at_the_fermi_level_percent": {"Mn 3d": 53, "Fe 3d": 26, "the rest": 21}, "states_at_the_fermi_level_per_eV_per_atom_of_its_element": {"Mn 3d": 0.74, "Fe 3d": 0.72}}, "ground_state": {"method": "r²SCAN", "program": "our DFT code", "energy_above_hull_meV_per_atom": 84, "magnetic_order": "antiferromagnetic"}, "notes_on_the_results": {"notes": ["Within 1.5 eV of the Fermi level the density of states, per eV and atom and averaged over about 0.1 eV, is highest (2.19) at −1.45 eV. It stays above half of that from −2.12 to −1.12 eV, which reaches beyond those 1.5 eV. Within 1.5 eV of the Fermi level it is lowest (0.30) at +0.60 eV.", "The remaining notes are on the crystal's structure and ground state.", "Another structure of this formula, one from Alexandria in space group I4/mmm too but with its atoms arranged differently, lies 33 meV per atom below the crystal."]}, "run_times": {"this_property": ["Our DFT code, r²SCAN single point with density of states (6 atoms, 507 k-points, 3,750-point k-mesh for the density of states, spin-polarised): 12 s on 16 vCPUs (Intel Xeon)."]}}